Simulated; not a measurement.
{"formula": "Cr2AlB6", "space_group": "P6/mmm", "property": "electric field gradients and quadrupole couplings", "method": {"name": "r²SCAN", "program": "dft", "known_error": "In our tests on 74 crystals, none a known magnet or with a U, 83 quadrupole couplings lay typically 10% from the measured ones, but small ones can be far off, and in four salts with nearly degenerate d orbitals Fe's Mössbauer splittings were mostly 1.6 to 3 times too large."}, "notes": ["The gradients are for atoms at rest. Vzz is the tensor's principal value of largest size. A coupling is the size of eQVzz/h, for the isotope's tabulated quadrupole moment Q (Stone, IAEA, INDC(NDS)-0833, 2021).", "The gradients are those of the magnetic state, whose order, uneven filling of the orbitals or slight distortion can give a site a gradient or an asymmetry that the structure's symmetry forbids. Where it makes a site's atoms differ, the largest is given. An NQR line leaves out the hyperfine field of that order, which would split it.", "The remaining notes are on the crystal's structure and ground state.", "r²SCAN puts the magnetic metals Cr, Fe and Co too low in energy beside many of their compounds, so one that has been made can seem unstable, most of all where that element is among its competing phases.", "r²SCAN can give a metal moments that are too large, or that the real one lacks, and can choose the wrong order."], "caution": "Some of these results are doubtful; see the notes after them.", "values": {"sites": {"Cr": {"Vzz_1e21_V_per_m2": 1.4, "asymmetry": 0.0, "isotope": "53Cr", "quadrupole_coupling_size_MHz": 5.07, "highest_NQR_line_MHz": 2.53}, "Al": {"Vzz_1e21_V_per_m2": 0.28, "asymmetry": 0.0, "Vzz_axis": "along c", "isotope": "27Al", "quadrupole_coupling_size_MHz": 0.999, "highest_NQR_line_MHz": 0.3}, "B": {"Vzz_1e21_V_per_m2": 0.76, "asymmetry": 0.2, "isotope": "11B", "quadrupole_coupling_size_MHz": 0.748, "highest_NQR_line_MHz": 0.376}}}, "structure": {"cell": {"a": 5.137, "c": 3.108}, "sites": [["Cr", "2c", "1/3", "2/3", 0], ["Al", "1a", 0, 0, 0], ["B", "6k", 0.3343, 0, 0.5]], "relaxed_in": "r²SCAN", "starting_structure": "a calculated one from the Alexandria database"}, "ground_state": {"method": "r²SCAN", "program": "dft", "energy_above_hull_meV_per_atom": 24, "magnetic_order": "ferromagnetic"}, "notes_on_the_results": {"notes": ["By Löwdin's projections, Al's p orbital along the axis of Vzz holds 0.43 electrons, and the two across it 0.50 each on average. These counts move charge from anions to cations, so they compare only between sites with like neighbours, and to about 0.03 electron. In our tests an imbalance of under 0.2 electron followed the gradient poorly.", "At Cr and B, a coarser mesh of k-points may change the gradient by up to a quarter, or by 0.04 × 10²¹ V/m² where it is small."]}, "run_times": {"this_property": ["r²SCAN single point with electric field gradients, 2 runs (9 atoms, spin-polarised): 16 s (2,940 k-points) and 26 s (6,656 k-points) on 16 vCPUs (AMD EPYC).", "r²SCAN single point (9 atoms, 1,600 k-points, spin-polarised): 34 s on 4 vCPUs (AMD EPYC).", "Together these used 13 vCPU-minutes."]}}